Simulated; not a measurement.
{"what": "Decomposition of PtO in the gas", "formula": "PtO", "about": "The first step by which one uncharged molecule falls into two, in the gas, which competes with atomic layer deposition. Routes of several steps, chains of radicals, reactions between molecules and those on surfaces weren't searched, and any of them can be far faster. The molecule is a precursor, a co-reactant or a possible by-product of a cycle that deposits a conductor, and may never have been made. Formulas show which atoms are joined, and no multiple bonds.", "method": {"program": "The DFT code, in Gaussian basis sets, with all electrons and scalar relativity (X2C), but for the values that are marked as in plane waves.", "search": "The learned potential OrbMol-v2 searched each species' shapes, conformers and spins. It also ranked the breaking of every bond outside a ring, and the usual eliminations, in which an atom or group moves through a ring of up to six to another that then leaves. It sought the saddles of up to six with low products. DFT followed the loss of each ligand from a metal, and what the potential found likeliest of the rest. Retro-ene steps, those that break two bonds of a ring, and most within one alkyl group weren't searched.", "structures": "The lowest few forms of each low spin, and the saddles, were relaxed in PBE0-D3(BJ), which also gave the harmonic vibrations. That used x2c-TZVPPall on C and H, and the energies' basis on other atoms.", "energies": "Single points on those structures, each with a search for lower electronic states, in x2c-TZVPPall (quadruple zeta from K on) with added diffuse functions, and with no counterpoise correction. Open shells are unrestricted, and so is a singlet where that lowers it. Each species has the spin that is lowest in ωB97M-V, which is the main method, and a saddle has the molecule's. ωB97M(2) is a double hybrid, which can fail badly for a partly filled d shell.", "CCSD(T)": "On restricted Hartree–Fock orbitals, in x2c-TZVPPall, plus MP2's change on going to x2c-QZVPPall with added diffuse functions. Hf to Hg instead have cc-pwCVTZ-PP and cc-pwCVQZ-PP, with core potentials. The valence is correlated, with any shells just under it. It isn't extrapolated to a complete basis.", "plane_waves": "Four functionals that are used on metals' surfaces are shown for comparison, and enter no rate. They are PAW single points on the same structures and spins, with 10 Å or more between periodic images, and cutoffs centred on 510 or 570 eV. RPBE has no dispersion, and optB88-vdW is close kin to rev-vdW-DF2, so their agreement shows little.", "thermal_terms": "An ideal gas of rigid rotors with unscaled harmonic vibrations, in one conformer. The entropy of modes under about 100 cm⁻¹ is damped by Grimme's formula. All the methods share these terms, and the spin–orbit shift.", "charges_and_bond_orders": "Intrinsic charges come from the DFT code's own form of intrinsic atomic orbitals, and bond orders are Wiberg–Mayer indices in similar orbitals.", "rates": "A channel with a saddle has transition-state theory's rate, with no tunnelling. One without is a rough ceiling, as no path was calculated: the equilibrium constant, times the rate at which its products would rejoin at every collision of hard spheres 5 Å across. That ceiling and kT/h cap every channel. A barrier to rejoining, a change of spin or the need to line up can make the real rate lower by powers of ten. Each is then slowed to 100 Pa of N2 by Lindemann and Hinshelwood's formula, with strong collisions and harmonic states. They're forward rates alone, and an error of 10 kJ/mol changes one 8-fold at 300 °C. The shared entropies' error can be tenfold too, and isn't in the spread."}, "check_against_measurements": "On 30 measured transition metals' bond enthalpies (nearly all to F, Cl or methyl, and none of them to Zr or Hf), ωB97M-V is off by a mean of 18 kJ/mol (4.8%), and passes the marks that were set beforehand. Those had too few cases like this molecule's fastest channel to check it. Against 5 measured rates of silanes' and aluminium alkyls' eliminations at high pressure, the rates were off by a mean factor of 18.1 in ωB97M-V, 19.8 in PBE0-D3(BJ) and 86.0 in r²SCAN-D4. As free-energy barriers, in ωB97M-V, 8 differences between them of over 0.2 eV (0.68 on average) were 29% off, and 100% had the right sign. So ωB97M-V missed our pass mark (tenfold, with differences under 50% off and 85% right in sign). No transition metal's rate was checked, nor the slowing at low pressure.", "searched": {"starts_of_the_molecule": 26, "channels_ranked_by_the_learned_potential": 1, "saddles_sought": 0, "saddles_that_it_found": 0}, "doubts": ["Pt has a degenerate ground state, whose spin–orbit lowering (about 50 kJ/mol to first order) is treated only roughly, and may be off by half or more. Every method shares that error.", "Some of these results are doubtful; see the notes after them."], "channels": [{"reaction": "PtO → Pt + O", "how": "a ligand leaves the metal", "products_less_the_molecule": {"enthalpy_at_298_K_kJ_per_mol": {"ωB97M-V": 324.6, "PBE0-D3(BJ)": 347.3, "r²SCAN-D4": 415.1, "ωB97M(2)": 359.7, "CCSD(T)": 364.4}, "agreement": "They agree on its sign, and span 91 kJ/mol, or 28% of ωB97M-V's.", "the_same_in_plane_waves": {"rev-vdW-DF2": 449.1, "r²SCAN+rVV10": 418.3, "optB88-vdW": 436.6, "RPBE": 407.3}, "spin–orbit_shift_within_those_kJ_per_mol (only degenerate radicals' and atoms' first-order lowering)": -45.6, "PBE0-D3(BJ)_entropy_at_298_K_and_1_bar_J_per_mol_K": 112}, "ceiling_on_the_forward_rate_at_300_°C": {"log10_per_s_in_100_Pa_of_N2": {"ωB97M-V": -22.4, "PBE0-D3(BJ)": -24.5, "r²SCAN-D4": -30.7, "ωB97M(2)": -25.6, "CCSD(T)": -26.1}, "in_ωB97M-V": {"at_high_pressure": {"log10_per_s": -13.7, "Arrhenius_energy_kJ_per_mol": 323, "log10_of_the_prefactor_per_s": 15.7}, "log10_of_the_share_of_10_Pa_of_this_reactant_that_this_step_alone_would_split_at_equilibrium": -9.8}}}], "these_channels_together": {"conditions": "10 Pa of the vapour in 100 Pa of N2. In ωB97M-V at 300 °C the fastest is PtO → Pt + O, which has only a ceiling. It's for single molecules, with no oligomer counted.", "fastest_of_them_at_300_°C": "the same in every method", "log10_of_the_ceiling_on_the_forward_rate_per_s": {"100 °C": {"ωB97M-V": -38.0, "PBE0-D3(BJ)": -41.2, "r²SCAN-D4": -50.7, "ωB97M(2)": -42.9, "CCSD(T)": -43.6}, "200 °C": {"ωB97M-V": -28.6, "PBE0-D3(BJ)": -31.1, "r²SCAN-D4": -38.6, "ωB97M(2)": -32.5, "CCSD(T)": -33.0}, "300 °C": {"ωB97M-V": -22.4, "PBE0-D3(BJ)": -24.5, "r²SCAN-D4": -30.7, "ωB97M(2)": -25.6, "CCSD(T)": -26.1}, "400 °C": {"ωB97M-V": -18.1, "PBE0-D3(BJ)": -19.9, "r²SCAN-D4": -25.1, "ωB97M(2)": -20.8, "CCSD(T)": -21.2}}, "spread_across_methods_in_powers_of_ten": {"100 °C": 12.7, "200 °C": 10.0, "300 °C": 8.2, "400 °C": 7.0}, "°C_at_which_the_ceiling_on_the_forward_rate_reaches_0.01_per_s": {"ωB97M-V": "over 800", "PBE0-D3(BJ)": "over 800", "r²SCAN-D4": "over 800", "ωB97M(2)": "over 800", "CCSD(T)": "over 800"}, "°C_at_which_PtO → Pt + O_alone_would_split_1%_of_10_Pa_of_its_reactant_at_equilibrium": {"ωB97M-V": "over 800", "PBE0-D3(BJ)": "over 800", "r²SCAN-D4": "over 800", "ωB97M(2)": "over 800", "CCSD(T)": "over 800"}}, "species": [{"species": "PtO", "spin_in_ωB97M-V": "triplet", "spins_relaxed_in_DFT": ["singlet", "triplet", "quintet"], "other_low_spins'_electronic_energies_over_it_kJ_per_mol": {"broken-symmetry singlet": {"ωB97M-V": 35.5, "PBE0-D3(BJ)": 32.3, "r²SCAN-D4": 30.4, "ωB97M(2)": 30.5}}, "in_PBE0-D3(BJ)": {"ligands": [{"ligand": "O", "count": 1, "distances_Å": {"Pt–O": [1.71]}, "summed_bond_order": 1.88, "intrinsic_charge_e": -0.38}], "centre's_charge_e": {"intrinsic": 0.38, "Bader": 0.45}, "dipole_moment_D": 2.71, "highest_filled_level_eV": -7.3, "orbital_gap_eV": 3.48, "zero_point_energy_kJ_per_mol": 5.4, "entropy_at_298_K_J_per_mol_K": 240, "atoms_Å": "Pt 0.000 0.000 0.000; O -0.874 -0.246 -1.449"}}, {"species": "Pt", "spin_in_ωB97M-V": "triplet", "spins_relaxed_in_DFT": ["singlet", "triplet"], "other_low_spins'_electronic_energies_over_it_kJ_per_mol": {"broken-symmetry singlet": {"ωB97M-V": 9.6, "PBE0-D3(BJ)": 20.0, "r²SCAN-D4": 14.2, "ωB97M(2)": 17.5}}}, {"species": "O", "spin_in_ωB97M-V": "triplet", "other_low_spins'_electronic_energies_over_it_kJ_per_mol": {"broken-symmetry singlet": {"ωB97M-V": 85.8, "PBE0-D3(BJ)": 72.3, "r²SCAN-D4": 61.5, "ωB97M(2)": 87.5}}}], "relaxed_again_in_plane_waves": {"method": "From the same search, relaxed in rev-vdW-DF2 with the spin held, and with vibrations by finite differences. Its entropy is harmonic, at 1 bar, with softer modes raised to 50 cm⁻¹.", "species": [{"species": "PtO", "in_rev-vdW-DF2": {"spin": "triplet", "entropy_at_298_K_J_per_mol_K": 246, "wavenumbers_cm⁻¹_(imaginary_as_negative)": "866"}}]}, "notes_on_the_results": {"doubts": ["ωB97M-V's energy of PtO → Pt + O is 40 kJ/mol below CCSD(T)'s 412 (both electronic), so the main value is unsure.", "CCSD(T) is unsure for PtO, whose T1 diagnostic is 0.042.", "The DFT code warned of PtO in CCSD(T) (reference not lowest), so that method's value is less sure.", "In ωB97M-V the broken-symmetry singlet of Pt is only 10 kJ/mol higher, which is too little to be sure of its spin."]}, "run_times": ["search over shapes, conformers and spins, with the learned potential OrbMol-v2 (2 atoms): 16 s on 4 vCPUs (AMD EPYC).", "rev-vdW-DF2 relaxations and vibrations in plane waves, in the DFT code (2 atoms): 263 s on 8 vCPUs (AMD EPYC).", "single points in four functionals in plane waves, in the DFT code, 4 runs (1 to 2 atoms): 57 to 532 s each on 8 vCPUs (AMD EPYC).", "PBE0-D3(BJ) relaxations and vibrations, in the DFT code, 3 runs (1 to 2 atoms): 7 to 408 s each on 4 vCPUs (AMD EPYC, Intel Xeon).", "single points in four functionals, with PBE0's charges and bond orders, in the DFT code, 6 runs (1 to 2 atoms): 4 to 189 s each on 4 vCPUs (AMD EPYC).", "survey of the ways to fall apart, with the learned potential OrbMol-v2 (2 atoms): 17 s on 4 vCPUs (AMD EPYC).", "PBE0 single points without and with spin–orbit coupling, in the DFT code, 3 runs (1 to 2 atoms): 5 to 16 s each on 4 vCPUs (AMD EPYC).", "CCSD(T) in a triple-zeta basis, and MP2 in a quadruple-zeta one, in the DFT code, 4 runs (1 to 2 atoms): 3 to 120 s each on 4 vCPUs (AMD EPYC, Intel Xeon)."]}